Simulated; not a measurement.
{"formula": "C14H17BrN2", "space_group": "P2_1", "property": "effective masses", "method": {"name": "r²SCAN+rVV10 without spin–orbit coupling or phonons, as the bare bands' conductivity masses, averaged over each edge's carriers at 300 K", "program": "The DFT code and BoltzTraP2 26.3.1"}, "notes": ["A carrier's mass is the harmonic mean over directions.", "The distance to the next band is the least at one k-point, among the states within 0.1 eV of the edge.", "A density-of-states mass gives the effective density of states at 300 K, and can lie under the conductivity mass where a band isn't parabolic.", "Values are capped at 50 mₑ. A heavier mass is only rough, and the interpolation's noise can make it far too light.", "Coordinates of k are in the reciprocal axes of the conventional cell.", "The remaining notes are on the crystal's structure and ground state.", "In a crystal of molecules, the gap in r²SCAN+rVV10 was typically 35 to 45% narrower than by G₀W₀ in our tests."], "structure": {"cell": {"a": 6.092, "b": 7.743, "c": 13.931, "beta": 96.41}, "sites": [["C", "2a", -0.0087, 0, 0.0805], ["C", "2a", 0.0686, 0.9848, 0.178], ["C", "2a", 0.1313, 0.9658, 0.0103], ["C", "2a", 0.2824, 0.5146, 0.2321], ["C", "2a", 0.2865, 0.9356, 0.2064], ["C", "2a", 0.2891, 0.904, 0.7111], ["C", "2a", 0.3108, 0.7511, 0.3551], ["C", "2a", 0.3474, 0.9136, 0.0381], ["C", "2a", 0.3704, 0.3784, 0.184], ["C", "2a", 0.378, 0.9246, 0.3119], ["C", "2a", 0.3769, 0.0416, 0.6635], ["C", "2a", 0.4079, 0.5979, 0.3083], ["C", "2a", 0.4144, 0.8233, 0.7878], ["C", "2a", 0.4234, 0.898, 0.1355], ["H", "2a", 0.0398, 0.5147, 0.7673], ["H", "2a", 0.0729, 0.9803, 0.9344], ["H", "2a", 0.1144, 0.5576, 0.2109], ["H", "2a", 0.1772, 0.541, 0.9413], ["H", "2a", 0.1305, 0.7411, 0.3469], ["H", "2a", 0.1227, 0.8606, 0.6869], ["H", "2a", 0.1563, 0.0622, 0.385], ["H", "2a", 0.2706, 0.3132, 0.1255], ["H", "2a", 0.2804, 0.8417, 0.4919], ["H", "2a", 0.2747, 0.1042, 0.6046], ["H", "2a", 0.3455, 0.1809, 0.3423], ["H", "2a", 0.3469, 0.6346, 0.4908], ["H", "2a", 0.3462, 0.7165, 0.8251], ["H", "2a", 0.4078, 0.3568, 0.8429], ["H", "2a", 0.4569, 0.8864, 0.9838], ["H", "2a", 0.4412, 0.4238, 0.6845], ["H", "2a", 0.4573, 0.2882, 0.522], ["N", "2a", 0.3184, 0.0655, 0.3735], ["N", "2a", 0.378, 0.7538, 0.4613], ["Br", "2a", 0.1163, 0.407, 0.5076]], "relaxed_in": "r²SCAN+rVV10", "starting_structure": "a measured one from the Crystallography Open Database"}, "values": {"electron_mass_mₑ": 4.0, "electron_masses_by_direction_mₑ": {"along b": 2.5, "along a": 3.7, "normal to the ab plane": 13}, "electron_density_of_states_mass_mₑ": 3.2, "effective_density_of_conduction_states_at_300_K_per_cm3": 1.4e+20, "conduction_bottom_at": "Γ", "distance_to_the_next_conduction_band_eV": 0.13, "hole_mass_mₑ": 6.6, "hole_masses_by_direction_mₑ": {"along b": 2.4, "along a": 32, "normal to the ab plane": "over 50"}, "hole_density_of_states_mass_mₑ": 6.6, "effective_density_of_valence_states_at_300_K_per_cm3": 4.2e+20, "valence_top_at": "zone-boundary point k = (0, 0, 0.5)", "distance_to_the_next_valence_band_eV": 0.09}, "ground_state": {"method": "r²SCAN+rVV10", "program": "dft", "energy_above_hull_meV_per_atom": 138, "magnetic_order": "none"}, "notes_on_the_results": {"notes": ["The valence band comes within 0.02 eV of its top at Γ too.", "Holes, whose edge lies at the zone-boundary point k = (0, 0, 0.5): 2.35 mₑ along b, 31.7 along a and 1300 normal to the ab plane, with a harmonic mean of 6.56. Their band comes within 0.02 eV of that edge at Γ, where the gap counts as direct. Their density-of-states mass, with all bands and valleys, is 6.57 mₑ. At the edge's own wavevector, the next band lies 0.19 eV lower. Among the states within 0.1 eV of the edge, that vertical distance falls to about 0.09 eV.", "The remaining notes are on the crystal's structure and ground state.", "Its volume ends 6% smaller than in the measured structure from which it began. The calculation leaves out thermal and zero-point expansion."], "on_the_method": {"known_error": "We have no test on crystals of molecules or on bands as narrow as its electrons' and holes', whose masses depend strongly on the functional, and whose real carriers often hop as small polarons."}}, "run_times": {"this_property": ["r²SCAN+rVV10 single point with band energies, 6 runs (68 atoms, 16 k-points): from 15 s (bands at 1 k-point) to 97 s (bands at 320 k-points) on 16 vCPUs, summing to 5.9 min.", "BoltzTraP2, band interpolation and Boltzmann transport (68 atoms, 11 bands, 416 irreducible k-points): 5 s on 4 vCPUs (AMD EPYC).", "Together these used 95 vCPU-minutes."]}}